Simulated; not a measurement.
{"formula": "RbLiNpS3", "space_group": "Cmcm", "property": "orbital make-up of the electronic states", "method": {"name": "r²SCAN+rVV10, with Löwdin's projections of the states", "program": "our DFT code", "known_error": "In our tests on 61 crystals, our DFT code and VASP agreed within 0.05 eV on a centre and 1 point on a share nine times in ten, but another choice of orbitals often changes a share by 10 to 60% of itself, and typically moves a centre by 0.1 eV, or by 0.3 for an early metal's d and 0.7 for a metal's p."}, "notes": ["Our DFT code projects the states on free atoms' orbitals, made orthogonal by Löwdin's method, and our own script averages over energy, so counts and shares are approximate.", "A shell's centre is the mean energy of the middle 80% of its filled states, over all its element's atoms, and its marks are the means around their 10% and 90% points. Its count includes its share of the bonds, so a formally empty shell has one too.", "Energies are from the valence-band top, and states are counted down to −12 eV, or −17 for Rb 4p, Np 6d and S 3p. A shell may have gaps between its marks, so its centre is a mean and needn't be a level. Weight in a distant band can pull a mark far out, and the centre too.", "In reality the 5f states of Np are much changed by spin–orbit coupling and by correlation, which are left out, so their figures are only a rough guide.", "The shares of the highest filled and the lowest empty state are means over any states that are degenerate with them. Those within 0.3 eV can differ, since a flatter band nearby can outweigh that state.", "The rest of the states lies in shells that aren't named, such as most elements' outer s, or in no orbital, as between the atoms. Most metals' empty p shells aren't projected on, so their neighbours' counts and shares take in part of that weight.", "The d shell of Np is wide enough to take in part of the neighbours' states, so its weight in the filled states can be too high.", "These states are calculated without spin–orbit coupling, which would split Rb 4p.", "The remaining notes are on the crystal's structure and ground state.", "A partly filled 5f shell has several states in r²SCAN, and a calculation can end in one that is up to 0.1 eV per atom above the lowest, with another gap and another ranking of the magnetic orders.", "The ground state's moments on neptunium are the spins alone, without the orbital moments that spin–orbit coupling brings. The real moments on neptunium, and their order, may be quite different, or they may vanish.", "r²SCAN puts the filled 5f levels of neptunium too high and the empty ones too low, so the real gap may be much wider than r²SCAN's.", "r²SCAN+rVV10 can choose the wrong magnetic order, or give one to a crystal that really has none."], "values": {"filled_shells": {"Rb 4p": {"electrons_per_atom": 6.0, "centre_eV": -10.19, "lower_mark_eV": -10.5, "upper_mark_eV": -10.1}, "Np 6d": {"electrons_per_atom": 2.4, "centre_eV": null, "lower_mark_eV": null, "upper_mark_eV": -1.7}, "Np 5f": {"electrons_per_atom": 3.9, "centre_eV": -0.69, "lower_mark_eV": -1.8, "upper_mark_eV": -0.1}, "S 3p": {"electrons_per_atom": 4.7, "centre_eV": -1.88, "lower_mark_eV": -3.0, "upper_mark_eV": -0.9}}, "shares_within_0.3_eV_of_the_valence_band_top_percent": {"Np 5f": 73, "S 3p": 25, "Np 6d": 1, "the rest": 2}, "shares_within_0.3_eV_of_the_conduction_band_bottom_percent": {"Np 5f": 86, "S 3p": 8, "Np 6d": 3, "the rest": 3}, "shares_of_the_highest_filled_state_percent": {"Np 5f": 65, "S 3p": 34, "the rest": 2}, "shares_of_the_lowest_empty_state_percent": {"Np 5f": 85, "Np 6d": 7, "S 3p": 5, "the rest": 3}}, "structure": {"cell": {"a": 4.079, "b": 14.027, "c": 10.49}, "sites": [["Rb", "4c", 0, 0.2611, 0.25], ["Li", "4c", 0, 0.5401, 0.25], ["Np", "4a", 0, 0, 0], ["S", "4c", 0, 0.95, 0.25], ["S", "8f", 0, 0.3788, 0.5507]], "relaxed_in": "r²SCAN+rVV10", "starting_structure": "a calculated one from the Open Quantum Materials Database"}, "ground_state": {"method": "r²SCAN+rVV10", "program": "our DFT code", "energy_above_hull_meV_per_atom": 0, "magnetic_order": "antiferromagnetic"}, "notes_on_the_results": {"notes": ["Part of Np 6d lies far down, among the s bands, which pull its lower mark down to −11.7 eV, and can pull its centre too, which comes out at −3.96 eV, so neither is given as a value.", "The highest energy at which Rb 4p holds most of the states is −10.00 eV, and the next band begins 6.35 eV above that."]}, "run_times": {"this_property": ["Our DFT code, r²SCAN+rVV10 single point with density of states (24 atoms, 4×4×4 k-mesh, 8×8×8 k-mesh for the density of states, spin-polarised): 11 min on 16 vCPUs (Intel Xeon)."]}}